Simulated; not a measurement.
{"step": "SiH3N(CH3)2* → N(CH3)2* + SiH3*", "covered_by": "Ir*, 30 in the cell, or 19.1 a nm²", "face": "IrSi(011)", "about": "Part of a network of reactions for the thermal atomic layer deposition of IrSi on itself. The slab was cut from the crystal at rev-vdW-DF2's lattice (a = 5.556, b = 3.295, c = 6.265 Å), and is 7.4 Å thick, with its lowest 50% of atoms held and Si outermost. In rev-vdW-DF2 it had the lowest surface energy, by only 1 to 3%, of 38 endings of 9 low-index faces that aren't polar, each in its smallest cell, at chemical potentials midway between those of the film's equilibria with its two neighbouring solids. In rev-vdW-DF2's tests of this slab with Cl, CO and an adatom, a finer k-mesh than the energies' moved an energy of adsorption by up to 0.03 eV (1.6%), and more held layers by 0.07 eV (4.1%), where the percentages are of those energies' mean size.", "method": "Plane-wave PAW DFT in our DFT code. rev-vdW-DF2 made the structures and vibrations, from starts that learned potentials proposed, and r²SCAN+rVV10, optB88-vdW and RPBE are single points on those structures. optB88-vdW is close kin to rev-vdW-DF2, so their agreement shows little. RPBE has no dispersion, so it binds large fragments too weakly, to the slab and to each other. A star marks what is adsorbed. Energies are electronic, with no zero-point energy unless they say so. PET-MAD ran with D3 dispersion. The slab is Ir48Si48, with its lowest 48 atoms held, in a cell of 1.57 nm² by 27.5 Å, with a dipole correction. Its k-mesh is 2×2 shifted for structures and 2×2 shifted for energies, which are extrapolated from a Gaussian smearing of 0.2 eV. Each energy had a search for lower electronic states. rev-vdW-DF2's also tested for a magnet, and the other methods have spin only where it found one. In a bond or a structure the slab's atoms are marked (s) and the layer's (l), and z is from the slab's highest atom under the layer alone. Atoms count as bonded within 1.22 times the sum of their covalent radii plus 0.1 Å, and hollows of different stacking aren't told apart. Wavenumbers are with the slab held still, so by the reduced mass the stretch of a bond to one of its atoms is too low, by up to about half where that atom is much the lighter. The layer is held still too, so the stretch of a heavy atom's bond to one of its light atoms can be several times too low. The layer serves as the surface. Its atoms stay near their places in the lowest arrangement found in which all touch the slab, and none of the slab's moves by over about 1.8 Å. Each energy is taken against that layer alone. Whatever the equation names is added to the whole layer. Whether such a layer would form, or last at a process's temperature, isn't tested here. Each reactant and product is at its lowest found, in a cell of its own with the whole layer. But SiH3N(CH3)2* was sought by landing the free molecule, so a lower form may lie behind a barrier. A path may pass through such a form, and the values still count from the given one.", "the_layer_alone_in_rev-vdW-DF2": {"copies_by_their_bonds": {"Ir to 1 Si": 10, "Ir to 1 Ir and 2 Si": 6, "no bond to the slab": 4, "Ir to 1 Ir": 2, "Ir to 1 Ir and 1 Si": 2, "Ir to 2 Ir and 1 Si": 2, "Ir to 4 Ir and 2 Si": 2, "Ir to 4 Ir and 3 Si": 2}, "contacts_of_bonding_length_between_copies": {"Ir–Ir": 92}}, "search": "The learned potential PET-MAD began 36 scans and 80 guesses with the bonds half made, and refined the lowest. DFT tried 3 of its lowest paths, and a lower one may exist. Moves between sites are taken to be faster than the step.", "known_errors": ["Against 15 barriers of small molecules on Ru, Rh, Ir and NiAl, derived from measurements (three are those of functionals that match molecular beams, one of them RPBE), the mean absolute error was 0.41 eV (46% of the mean size) in rev-vdW-DF2, 0.50 (55%) in r²SCAN+rVV10, 0.35 (39%) in optB88-vdW and 0.16 (18%) in RPBE. On average rev-vdW-DF2 put the 7 from the gas 0.56 eV (77%) too low, the 5 splittings on the surface 0.29 eV (31%) too low and the 3 recombinations 0.28 eV (22%) too high. In rev-vdW-DF2, 29 differences between them of over 0.2 eV (0.87 on average) were 58% off, and 86% had the right sign. So rev-vdW-DF2 missed our pass mark (0.2 eV and 25%, with differences under 50% off and 85% right in sign). RPBE met it. Trends between faces are barely tested. No measured case had a halogen, a precursor or a large ligand, or was on Mo or a silicide.", "That check is of clean faces. Among spectators only two values were checked, water's binding among O on Ru and CO's barrier to burning among O on Rh (with 0.44 of a layer, against the measured 0.5), and the mean absolute error was 0.18 eV (20% of the mean size) in rev-vdW-DF2, 0.33 (37%) in r²SCAN+rVV10, 0.18 (21%) in optB88-vdW and 0.27 (30%) in RPBE. These are too few for a pass.", "A lower arrangement may exist. A fragment that is no step's reactant has seldom had such a start.", "Of 161 random states and tops on covered faces, a search twice as long from another seed found one lower by over 0.1 eV for 29 (18%), by 1.12 eV at most, and only a higher one for 25. It found one for 1 of the 2 that had none.", "In 14 random cases with no spin in the narrower cells, VASP's r²SCAN+rVV10 gave the saddles' heights over their two ends within 0.008 eV of this program's on average (1.0% of their mean size), and 0.04 eV at worst."], "outcome": "On the lowest proposed path DFT couldn't converge this step's saddle, so the barrier is only an estimate, which may be too high or too low. The top is no stationary point: DFT relaxed it with its reacting coordinates held where PET-MAD's path was highest, and with springs on any other bond within the adsorbate that was about to part. Its distances from the slab were held too, as a first relaxation slid away from that point or was otherwise unsound. ", "in_rev-vdW-DF2": {"apart": {"SiH3N(CH3)2*": "N to 1 Ir"}, "at_the_top": {"bonds_to_the_slab_Å": {"N5–Ir(l)": [2.08], "Si10–Ir(l)": [2.34, 2.74], "H12–Ir(l)": [1.66]}, "own_bonds_Å": {"C1–N5": 1.46, "N5–C6": 1.47, "N5–Si10": 2.19, "Si10–H11": 1.49, "Si10–H12": 1.78, "Si10–H13": 1.5}, "bader_charge_e": 0.44, "bader_charges_e": {"C1": 0.33, "N5": -1.03, "C6": 0.32, "Si10": 2.28}, "work_function_eV": {"the_layer_alone": 5.57, "with_it": 5.0}}}, "notes": ["SiH3* has no energy on this layer, as no state was found in which both stay whole.", "SiH3N(CH3)2* is taken as it lands from the gas, with no full bond from its Si to the slab. A form with one may be much lower, and may be the one in which it lands on another face.", "The clean face's top is no saddle.", "Past the top further bonds part, to give N(CH3)2* + SiH2* + H*, so the path doesn't end at the equation's products."], "doubts": ["Some of these results are doubtful; see the notes after them."], "notes_on_the_results": {"doubts": ["On PET-MAD 96 of 112 starts of SiH3N(CH3)2* broke up, so it may split as it lands. Its state is only the lowest that stayed whole."]}, "run_times": ["a search for a fragment's layers with the learned potential PET-MAD (132 atoms): 4,849 s on 16 vCPUs (AMD EPYC).", "anneals by molecular dynamics, and relaxations with a learned potential, and not DFT (126 atoms): 136 s on one shared H100.", "relaxations with a learned potential, and not DFT (126 atoms): 2 s on one shared H100.", "rev-vdW-DF2 relaxation of a slab in our DFT code, 5 runs (126 atoms): 251 to 928 s each on 16 vCPUs (AMD EPYC, Intel Xeon).", "rev-vdW-DF2 single point on a slab in our DFT code, with a search for lower electronic states, 4 runs (126 to 139 atoms): 56 to 1,202 s each on 16 vCPUs (AMD EPYC, Intel Xeon).", "a search for a fragment's poses with the learned potential PET-MAD (139 atoms): 2,195 s on 16 vCPUs (Intel Xeon).", "a search for a step's saddles with the learned potential PET-MAD (139 atoms): 5,124 s on 16 vCPUs (AMD EPYC).", "rev-vdW-DF2 search for a saddle and its ends in our DFT code, with the learned potential PET-MAD choosing the steps (139 atoms): 11,392 s on 16 vCPUs (AMD EPYC).", "r²SCAN+rVV10 single point on a slab in our DFT code, with a search for lower electronic states, 2 runs (126 to 139 atoms): 240 to 808 s each on 16 vCPUs (AMD EPYC, Intel Xeon).", "optB88-vdW single point on a slab in our DFT code, with a search for lower electronic states, 2 runs (126 to 139 atoms): 52 to 72 s each on 16 vCPUs (AMD EPYC).", "RPBE single point on a slab in our DFT code, with a search for lower electronic states, 2 runs (126 to 139 atoms): 80 to 150 s each on 16 vCPUs (Intel Xeon).", "rev-vdW-DF2 relaxation of a held top in our DFT code, with the learned potential PET-MAD choosing the steps (139 atoms): 327 s on 16 vCPUs (AMD EPYC).", "rev-vdW-DF2 force constants of an adsorbate by finite differences in our DFT code, 3 runs (139 atoms): 671 to 1,993 s each on 16 vCPUs (AMD EPYC, Intel Xeon)."]}